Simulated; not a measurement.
{"material": "amorphous SiO₂/largely crystalline HfO₂ with an oxide layer of 75% Ti and 25% Li", "family": "dipole layers between amorphous silica and largely crystalline hafnia", "design": {"dopant": "Li", "codopant": "Ti", "share": 75}, "added_cations_1e14_per_cm2": {"Li": 1.81, "Ti": 5.44}, "method": "Learned potentials made this structure. NEP89 quenched the two films, and PET-MAD relaxed them, and then, with every mass set to 25 u, melted the middle of the stack at 5000 K, held it at 3200 K for 4.5 ps, cooled it to 1400 K in 9 ps and then to 100 K, and relaxed it. r²SCAN at 500 eV (PAW, Γ point, dipole correction) then relaxed it for up to 12 steps, towards 0.12 eV/Å. Atoms tagged 0 stayed where the potentials put them, and those tagged 2 moved as one body. The undoped stacks' and crystalline oxides' values were calculated beforehand in the DFT code, with the same PAW files. A threshold shift is the vacuum step of a blank, which is the same stack with a layer of HfO₂, less this stack's.", "check_against_measurements": "This method missed its check: for six elements, differences between mean shifts were 0.32 V off, where 0.25 was allowed and predicting no change gives 0.44. That supports a large change's direction, and not its size. The other quantities are unchecked. No measured shift was compared for Li. Measured with Ti alone, in other stacks: about +0.25 V for 1 nm of its oxide (Maeng et al., Applied Physics Letters 96, 082905, 2010).", "limits": "There is no silicon channel, gate metal or fixed charge, and the layer was put at the interface by hand. The potentials have no explicit long-range electrostatics. PET-MAD's energies favour large dipoles more than r²SCAN's do, so it probably exaggerates differences between layers. The slab's free faces can set its gap. The melt's height is fixed by an assumed volume for each oxide, which the added thickness mostly repeats.", "note": "This is one small glass. Its step scatters from glass to glass by 0.6 to 1.2 V, depending on the layer, so only the mean of many is a prediction. A state's shares are as the DFT code divides it among the atoms, and another division would give other shares.", "zero_of_the_shifts": "The blank only adds HfO₂ to HfO₂, which should shift nothing, yet its vacuum step lies 0.26 ± 0.05 V from that of the stack with no layer, for an unknown cause. So the zero of these shifts is unsure by about that much, and those from the blank were mostly more negative than the measured ones.", "threshold_shift_of_all_cells_V": {"mean": -0.454, "standard_error": 0.077, "cells": 128, "mean_from_the_stack_with_no_layer": -0.189}, "r2SCAN": {"vacuum_step_hafnia_less_silica_eV": -0.347, "slab_gap_eV": 2.962, "highest_filled_state_shares": {"O": 0.95, "Si": 0.0, "Hf": 0.05, "Ti": 0.0, "Li": 0.0}, "lowest_empty_state_shares": {"O": 0.19, "Si": 0.0, "Hf": 0.03, "Ti": 0.78, "Li": 0.0}, "threshold_shift_V": -1.238, "largest_force_left_eV_per_angstrom": 0.082, "dopants": {"Li": {"effective_coordination_number": 3.38, "oxygen_bond_angstrom": 1.989, "share_of_its_oxygens_on_Si": 0.14, "share_of_its_oxygens_on_Hf": 0.71}, "Ti": {"effective_coordination_number": 4.32, "oxygen_bond_angstrom": 1.875, "share_of_its_oxygens_on_Si": 0.23, "share_of_its_oxygens_on_Hf": 0.73}}, "Si_O_Si_bridges": 44, "oxygens_on_one_Si": 8, "O_O_bonds": 0}, "structure_from_the_learned_potentials": {"cell_angstrom": [10.5, 10.5, 29.0], "elements": "O O Si O O O O Si O O O Si O O O Si O Si Si O O O O O O O Si O Si Si O O O Si O O Si O Si O Si O O O O Si O O Si O Si O O O O Si O O Si O O Si Si O O Si Si O Si Si O O O Hf O Hf O Hf Hf Hf Hf Hf O O O O O Hf O O O O O O O Hf O Hf O Hf O Hf O O Hf O Hf O Hf O O O Hf O O O O Hf O O O O O Hf O Hf Hf O O O Hf O Hf O O O O Hf O Hf O O O O O O O Ti O O O Li Ti Ti O O Ti O O O Li O Ti O Ti", "tags": "011101100111100111110100110110010101000001100110000011000111101100001101111222121222221211121211222122211122121111222122121211211211111122222121111111111111111111111", "positions_angstrom": [[8.967, 6.445, 8.521], [8.386, 0.582, 13.202], [9.351, 1.898, 13.24], [5.193, 6.563, 10.2], [9.405, 0.626, 8.407], [9.06, 5.762, 13.126], [9.424, 4.918, 10.67], [9.169, 3.607, 6.652], [5.308, 5.463, 5.693], [6.666, 9.199, 12.51], [9.063, 8.45, 12.896], [9.3, 7.173, 13.891], [2.457, 7.162, 11.406], [7.286, 8.563, 8.285], [1.901, 3.538, 7.934], [1.253, 0.631, 11.662], [8.438, 10.214, 10.841], [2.052, 4.386, 9.336], [9.616, 10.264, 9.734], [2.844, 9.364, 9.961], [4.008, 9.13, 7.774], [3.635, 4.728, 9.403], [6.119, 5.39, 8.126], [0.86, 5.498, 9.194], [4.08, 8.777, 12.282], [7.031, 4.968, 11.632], [3.455, 10.267, 8.769], [8.41, 7.202, 15.3], [2.656, 8.745, 11.413], [6.698, 5.622, 6.574], [3.082, 10.198, 5.612], [0.437, 0.417, 10.313], [2.336, 0.606, 7.945], [8.172, 9.715, 12.375], [7.866, 4.524, 6.227], [0.328, 1.428, 12.692], [9.377, 0.523, 6.78], [7.292, 7.122, 6.218], [1.704, 3.716, 6.331], [3.676, 7.601, 5.478], [1.979, 0.696, 6.35], [1.568, 9.624, 12.274], [5.74, 6.701, 12.744], [3.804, 6.419, 7.658], [4.608, 0.813, 9.292], [3.152, 3.559, 11.961], [5.067, 0.598, 12.062], [8.884, 2.026, 6.328], [8.414, 7.812, 9.195], [9.402, 3.874, 8.237], [4.685, 5.792, 8.849], [0.396, 0.261, 6.203], [1.931, 3.752, 10.849], [0.926, 4.826, 15.488], [2.661, 4.949, 5.768], [9.754, 5.168, 9.142], [0.123, 4.007, 5.97], [8.752, 3.124, 12.367], [5.236, 9.763, 12.968], [3.816, 4.928, 12.557], [7.644, 7.359, 10.601], [7.172, 8.71, 6.651], [8.6, 4.674, 12.001], [4.447, 2.905, 11.156], [8.358, 9.813, 6.282], [4.127, 9.036, 6.157], [3.829, 6.07, 6.075], [2.122, 2.226, 5.774], [6.434, 6.466, 11.263], [4.287, 1.341, 10.867], [5.762, 9.239, 5.985], [9.757, 8.689, 9.366], [7.595, 1.522, 16.449], [6.138, 2.746, 16.144], [3.966, 4.343, 19.759], [3.9, 9.501, 21.987], [0.398, 5.62, 23.467], [2.147, 1.664, 23.09], [3.053, 8.26, 18.475], [7.395, 4.257, 21.997], [5.632, 5.402, 19.259], [2.148, 6.917, 23.095], [9.138, 5.667, 21.516], [7.4, 8.065, 23.522], [9.136, 0.416, 21.504], [0.398, 8.063, 23.518], [5.338, 9.842, 17.591], [0.397, 4.254, 21.992], [2.99, 3.608, 16.686], [2.76, 7.17, 14.081], [7.53, 1.578, 19.354], [5.65, 8.387, 21.706], [5.555, 3.742, 17.826], [2.146, 5.666, 21.512], [1.049, 8.09, 16.87], [8.794, 3.263, 19.157], [7.395, 2.812, 23.52], [7.397, 9.503, 21.987], [9.144, 3.141, 21.704], [9.562, 1.069, 16.233], [9.147, 8.387, 21.703], [0.396, 9.502, 21.989], [7.392, 0.37, 23.462], [0.005, 4.288, 19.718], [0.932, 3.682, 17.143], [0.449, 10.186, 19.842], [9.143, 1.666, 23.09], [5.646, 3.14, 21.706], [2.231, 0.669, 19.387], [5.649, 5.669, 21.514], [9.12, 9.724, 17.532], [3.862, 9.62, 19.884], [1.809, 6.56, 15.725], [2.609, 10.181, 17.737], [3.899, 0.367, 23.46], [2.149, 3.137, 21.701], [0.398, 2.81, 23.513], [9.035, 0.097, 19.329], [5.645, 0.417, 21.502], [3.898, 8.062, 23.518], [1.448, 7.667, 19.47], [2.148, 8.387, 21.703], [7.386, 4.466, 19.872], [5.649, 6.916, 23.1], [5.076, 3.204, 14.449], [2.908, 2.157, 15.143], [5.645, 1.663, 23.09], [7.37, 9.534, 19.864], [9.12, 4.207, 17.384], [0.389, 0.369, 23.46], [5.758, 0.2, 19.304], [2.634, 2.774, 13.263], [0.253, 6.251, 19.054], [1.955, 2.549, 18.724], [6.775, 6.114, 17.6], [4.236, 1.595, 19.275], [7.394, 5.62, 23.478], [9.146, 6.917, 23.099], [3.894, 2.809, 23.52], [3.898, 4.254, 21.994], [2.144, 0.414, 21.507], [4.704, 5.833, 15.181], [3.897, 5.619, 23.469], [1.587, 5.608, 17.786], [3.566, 8.097, 16.466], [4.511, 1.505, 16.345], [1.035, 1.985, 16.062], [5.635, 4.939, 14.123], [9.402, 2.373, 14.735], [4.542, 6.955, 18.764], [5.153, 9.761, 14.557], [5.168, 7.029, 16.708], [3.728, 6.747, 12.725], [8.137, 5.709, 16.623], [9.395, 6.846, 17.689], [7.107, 4.575, 15.336], [4.077, 9.951, 16.138], [0.242, 7.389, 14.6], [2.747, 0.173, 14.987], [2.684, 1.154, 11.148], [1.279, 9.537, 14.351], [10.093, 9.897, 15.263], [3.769, 3.127, 18.382], [9.887, 1.747, 18.224], [9.864, 8.427, 16.401]]}, "structure_after_r2SCAN": {"cell_angstrom": [10.5, 10.5, 29.0], "elements": "O O Si O O O O Si O O O Si O O O Si O Si Si O O O O O O O Si O Si Si O O O Si O O Si O Si O Si O O O O Si O O Si O Si O O O O Si O O Si O O Si Si O O Si Si O Si Si O O O Hf O Hf O Hf Hf Hf Hf Hf O O O O O Hf O O O O O O O Hf O Hf O Hf O Hf O O Hf O Hf O Hf O O O Hf O O O O Hf O O O O O Hf O Hf Hf O O O Hf O Hf O O O O Hf O Hf O O O O O O O Ti O O O Li Ti Ti O O Ti O O O Li O Ti O Ti", "tags": "011101100111100111110100110110010101000001100110000011000111101100001101111222121222221211121211222122211122121111222122121211211211111122222121111111111111111111111", "positions_angstrom": [[8.967, 6.445, 8.521], [8.411, 0.666, 13.19], [9.364, 1.993, 13.178], [5.175, 6.598, 10.184], [9.405, 0.626, 8.407], [9.031, 5.856, 13.092], [9.436, 4.951, 10.673], [9.169, 3.607, 6.652], [5.308, 5.463, 5.693], [6.697, 9.272, 12.481], [9.115, 8.541, 12.826], [9.348, 7.274, 13.83], [2.435, 7.247, 11.421], [7.286, 8.563, 8.285], [1.901, 3.538, 7.934], [1.273, 0.701, 11.62], [8.458, 10.297, 10.824], [2.051, 4.391, 9.332], [9.638, 10.27, 9.729], [2.816, 9.384, 9.947], [4.008, 9.13, 7.774], [3.636, 4.728, 9.387], [6.119, 5.39, 8.126], [0.86, 5.498, 9.194], [4.115, 8.866, 12.222], [7.017, 5.027, 11.58], [3.455, 10.267, 8.769], [8.454, 7.386, 15.224], [2.656, 8.826, 11.424], [6.698, 5.622, 6.574], [3.082, 10.198, 5.612], [0.492, 0.38, 10.271], [2.336, 0.606, 7.945], [8.198, 9.802, 12.357], [7.866, 4.524, 6.227], [0.316, 1.562, 12.554], [9.377, 0.523, 6.78], [7.292, 7.122, 6.218], [1.704, 3.716, 6.331], [3.676, 7.601, 5.478], [1.979, 0.696, 6.35], [1.609, 9.73, 12.305], [5.748, 6.78, 12.72], [3.804, 6.419, 7.658], [4.608, 0.813, 9.292], [3.176, 3.625, 11.942], [5.107, 0.693, 12.043], [8.884, 2.026, 6.328], [8.414, 7.812, 9.195], [9.402, 3.874, 8.237], [4.685, 5.792, 8.849], [0.396, 0.261, 6.203], [1.934, 3.779, 10.846], [1.01, 4.959, 15.466], [2.661, 4.949, 5.768], [9.754, 5.168, 9.142], [0.123, 4.007, 5.97], [8.669, 3.19, 12.34], [5.268, 9.846, 12.931], [3.8, 5.014, 12.526], [7.635, 7.402, 10.594], [7.172, 8.71, 6.651], [8.576, 4.744, 11.986], [4.462, 2.972, 11.12], [8.358, 9.813, 6.282], [4.127, 9.036, 6.157], [3.829, 6.07, 6.075], [2.122, 2.226, 5.774], [6.422, 6.519, 11.242], [4.307, 1.403, 10.842], [5.762, 9.239, 5.985], [9.75, 8.692, 9.375], [7.702, 1.72, 16.378], [6.225, 2.921, 16.116], [4.08, 4.579, 19.701], [4.02, 9.763, 21.909], [0.519, 5.882, 23.389], [2.267, 1.926, 23.012], [3.101, 8.46, 18.446], [7.516, 4.519, 21.919], [5.728, 5.643, 19.2], [2.269, 7.179, 23.017], [9.258, 5.929, 21.437], [7.52, 8.327, 23.443], [9.256, 0.678, 21.426], [0.518, 8.324, 23.439], [5.451, 10.044, 17.522], [0.518, 4.516, 21.914], [3.076, 3.829, 16.674], [2.846, 7.343, 14.064], [7.613, 1.813, 19.282], [5.771, 8.648, 21.628], [5.664, 3.951, 17.777], [2.267, 5.928, 21.433], [1.094, 8.28, 16.759], [8.867, 3.491, 19.116], [7.516, 3.074, 23.441], [7.518, 9.765, 21.909], [9.265, 3.402, 21.625], [9.678, 1.26, 16.174], [9.267, 8.649, 21.625], [0.517, 9.764, 21.91], [7.512, 0.632, 23.383], [0.122, 4.505, 19.605], [1.014, 3.88, 17.185], [0.564, 10.441, 19.769], [9.264, 1.928, 23.011], [5.766, 3.402, 21.627], [2.359, 0.892, 19.329], [5.769, 5.931, 21.435], [9.253, 9.949, 17.468], [3.96, 9.84, 19.807], [1.857, 6.697, 15.686], [2.698, 10.377, 17.683], [4.02, 0.629, 23.382], [2.27, 3.399, 21.622], [0.518, 3.072, 23.434], [9.155, 0.342, 19.257], [5.765, 0.679, 21.423], [4.019, 8.323, 23.439], [1.448, 7.924, 19.406], [2.268, 8.649, 21.625], [7.494, 4.731, 19.8], [5.77, 7.178, 23.022], [5.134, 3.379, 14.428], [2.979, 2.348, 15.148], [5.766, 1.925, 23.012], [7.497, 9.775, 19.785], [9.16, 4.439, 17.342], [0.51, 0.631, 23.382], [5.873, 0.412, 19.229], [2.677, 2.837, 13.242], [0.279, 6.494, 18.998], [2.071, 2.766, 18.7], [6.82, 6.363, 17.533], [4.355, 1.811, 19.21], [7.515, 5.882, 23.399], [9.267, 7.179, 23.021], [4.015, 3.071, 23.441], [4.018, 4.515, 21.916], [2.265, 0.676, 21.429], [4.709, 5.982, 15.204], [4.018, 5.881, 23.391], [1.636, 5.852, 17.734], [3.628, 8.292, 16.449], [4.597, 1.701, 16.318], [1.112, 2.195, 16.068], [5.682, 5.11, 14.151], [9.515, 2.512, 14.648], [4.6, 7.178, 18.744], [5.183, 9.865, 14.514], [5.222, 7.254, 16.678], [3.737, 6.829, 12.694], [8.195, 5.923, 16.584], [9.442, 7.073, 17.62], [7.158, 4.762, 15.318], [4.151, 10.128, 16.119], [0.3, 7.46, 14.51], [2.824, 0.375, 14.975], [2.706, 1.212, 11.112], [1.41, 9.714, 14.371], [10.181, 10.085, 15.169], [3.889, 3.354, 18.338], [9.973, 1.998, 18.165], [9.918, 8.636, 16.31]]}, "run_times": ["melt and quench of 2 cells with the learned potential PET-MAD, 64 runs (165 atoms): 2,270 to 5,485 s each on 4 vCPUs (AMD EPYC, Intel Xeon).", "r²SCAN relaxation, 128 runs (165 atoms): 124 to 843 s each on 16 vCPUs (AMD EPYC, Intel Xeon).", "HSE06 single point, 4 runs (165 atoms): 485 to 1,230 s each on 16 vCPUs (AMD EPYC, Intel Xeon)."]}